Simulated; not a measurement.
{"material": "amorphous SiO₂/largely crystalline HfO₂ with an oxide layer of 75% Mg and 25% La", "family": "dipole layers between amorphous silica and largely crystalline hafnia", "design": {"dopant": "La", "codopant": "Mg", "share": 75}, "added_cations_1e14_per_cm2": {"La": 1.81, "Mg": 5.44}, "method": "Learned potentials made this structure. NEP89 quenched the two films, and PET-MAD relaxed them, and then, with every mass set to 25 u, melted the middle of the stack at 5000 K, held it at 3200 K for 4.5 ps, cooled it to 1400 K in 9 ps and then to 100 K, and relaxed it. r²SCAN at 500 eV (PAW, Γ point, dipole correction) then relaxed it for up to 12 steps, towards 0.12 eV/Å. Atoms tagged 0 stayed where the potentials put them, and those tagged 2 moved as one body. The undoped stacks' and crystalline oxides' values were calculated beforehand in the DFT code, with the same PAW files. A threshold shift is the vacuum step of a blank, which is the same stack with a layer of HfO₂, less this stack's.", "check_against_measurements": "This method missed its check: for six elements, differences between mean shifts were 0.32 V off, where 0.25 was allowed and predicting no change gives 0.44. That supports a large change's direction, and not its size. The other quantities are unchecked.", "limits": "There is no silicon channel, gate metal or fixed charge, and the layer was put at the interface by hand. The potentials have no explicit long-range electrostatics. PET-MAD's energies favour large dipoles more than r²SCAN's do, so it probably exaggerates differences between layers. The slab's free faces can set its gap. The melt's height is fixed by an assumed volume for each oxide, which the added thickness mostly repeats.", "note": "This is one small glass. Its step scatters from glass to glass by 0.6 to 1.2 V, depending on the layer, so only the mean of many is a prediction. A state's shares are as the DFT code divides it among the atoms, and another division would give other shares.", "zero_of_the_shifts": "The blank only adds HfO₂ to HfO₂, which should shift nothing, yet its vacuum step lies 0.26 ± 0.05 V from that of the stack with no layer, for an unknown cause. So the zero of these shifts is unsure by about that much, and those from the blank were mostly more negative than the measured ones.", "threshold_shift_of_all_cells_V": {"mean": -0.414, "standard_error": 0.083, "cells": 127, "mean_from_the_stack_with_no_layer": -0.152}, "r2SCAN": {"vacuum_step_hafnia_less_silica_eV": -1.288, "slab_gap_eV": 4.446, "highest_filled_state_shares": {"O": 0.95, "Si": 0.01, "Hf": 0.02, "La": 0.01, "Mg": 0.01}, "lowest_empty_state_shares": {"O": 0.43, "Si": 0.03, "Hf": 0.29, "La": 0.22, "Mg": 0.03}, "threshold_shift_V": -0.503, "largest_force_left_eV_per_angstrom": 0.055, "dopants": {"La": {"effective_coordination_number": 5.37, "oxygen_bond_angstrom": 2.4, "share_of_its_oxygens_on_Si": 0.38, "share_of_its_oxygens_on_Hf": 0.77}, "Mg": {"effective_coordination_number": 4.07, "oxygen_bond_angstrom": 2.024, "share_of_its_oxygens_on_Si": 0.43, "share_of_its_oxygens_on_Hf": 0.67}}, "Si_O_Si_bridges": 40, "oxygens_on_one_Si": 16, "O_O_bonds": 0}, "structure_from_the_learned_potentials": {"cell_angstrom": [10.5, 10.5, 28.0], "elements": "O O Si O Si O Si O O O O Si O Si O O Si O O O O O O Si O O O O Si O O O Si Si Si O O Si O O Si O Si O O Si Si O O Si O Si Si O Si Si O O O O O O O O O O O Si O O Si Si Hf O O Hf O Hf Hf O O O O O O Hf O Hf O O O O O Hf Hf O Hf Hf O O Hf Hf O O Hf Hf Hf O O Hf O Hf O O O O O O Hf Hf O O O Hf O Hf O O O O O O O O O O O O Hf O O O Hf Hf La Mg Mg O Mg Mg O Mg Mg O O O O O O O La", "tags": "11100011000100101010111111001111011110100100110001010000101110011011010122222211221222221121222212211121121121211122221212121121112111112112112111111111111111111", "positions_angstrom": [[7.357, 3.091, 10.245], [3.241, 5.634, 9.845], [2.256, 6.627, 10.659], [10.055, 2.446, 8.839], [4.059, 4.326, 5.889], [10.076, 6.903, 7.68], [1.755, 5.913, 13.602], [8.938, 9.655, 12.642], [9.13, 8.247, 5.802], [6.52, 6.773, 7.644], [8.006, 0.011, 5.734], [4.315, 8.798, 10.41], [5.602, 4.932, 5.823], [1.937, 6.441, 5.581], [1.246, 7.36, 9.637], [5.473, 0.71, 6.471], [7.346, 6.457, 10.979], [7.048, 4.171, 7.876], [8.645, 5.681, 11.576], [9.766, 10.467, 7.587], [9.158, 0.435, 10.168], [5.33, 8.05, 9.437], [3.402, 9.806, 9.536], [3.032, 0.873, 9.376], [4.848, 3.618, 9.262], [9.011, 8.463, 14.972], [3.003, 5.303, 5.043], [2.064, 6.485, 7.206], [9.469, 0.444, 11.794], [8.504, 0.535, 15.097], [2.029, 3.532, 9.247], [6.447, 6.74, 12.327], [3.913, 1.186, 6.315], [9.91, 7.166, 15.322], [6.405, 4.034, 9.366], [5.082, 9.493, 11.607], [1.471, 4.583, 14.41], [9.46, 9.825, 6.097], [6.383, 5.483, 10.105], [7.665, 1.368, 7.928], [1.809, 9.397, 5.838], [7.81, 7.646, 9.924], [6.841, 5.403, 6.82], [6.835, 9.361, 7.847], [0.551, 0.512, 12.228], [0.817, 2.629, 9.836], [6.793, 7.977, 8.702], [0.389, 10.054, 5.313], [3.007, 0.001, 5.606], [4.021, 2.474, 11.956], [3.948, 2.685, 5.597], [3.411, 4.303, 8.942], [1.074, 7.456, 8.041], [0.328, 6.162, 5.276], [9.141, 1.09, 8.603], [9.542, 6.713, 6.154], [2.77, 10.189, 13.466], [3.537, 4.511, 7.37], [3.898, 1.658, 10.534], [7.528, 3.947, 13.231], [0.139, 3.249, 11.152], [3.166, 1.264, 7.761], [1.465, 8.93, 7.401], [2.634, 2.207, 12.825], [3.383, 7.679, 11.2], [2.218, 7.992, 5.076], [8.692, 1.698, 12.472], [8.319, 9.717, 14.167], [8.254, 5.712, 6.041], [1.502, 1.144, 9.818], [6.946, 0.243, 6.977], [1.684, 0.922, 13.307], [9.913, 8.792, 22.52], [2.91, 2.294, 20.951], [8.158, 4.698, 22.946], [8.162, 0.884, 21.431], [9.908, 2.296, 20.948], [4.66, 0.884, 21.434], [8.232, 4.937, 16.945], [9.473, 9.338, 18.039], [2.91, 7.542, 20.935], [1.161, 9.936, 22.952], [1.324, 8.771, 18.925], [8.164, 9.94, 22.952], [9.912, 5.015, 21.132], [6.412, 8.793, 22.524], [6.41, 10.269, 21.142], [1.163, 6.13, 21.414], [8.269, 6.567, 18.98], [1.174, 6.258, 19.209], [4.658, 9.94, 22.957], [1.087, 1.151, 19.355], [9.916, 7.542, 20.932], [2.912, 3.548, 22.533], [6.411, 3.551, 22.528], [8.159, 2.254, 22.904], [4.478, 4.738, 16.92], [9.91, 3.548, 22.53], [9.913, 10.269, 21.136], [1.031, 9.316, 16.021], [2.854, 2.288, 18.757], [1.273, 4.941, 17.608], [4.663, 2.252, 22.908], [6.307, 5.533, 16.901], [6.438, 2.401, 18.869], [1.162, 0.883, 21.43], [2.953, 7.438, 18.822], [8.8, 5.973, 15.129], [1.161, 7.494, 22.89], [9.994, 7.655, 18.801], [1.162, 4.692, 22.948], [8.664, 3.526, 11.638], [5.128, 1.606, 12.857], [4.682, 1.059, 19.274], [6.411, 5.016, 21.126], [8.164, 7.5, 22.886], [6.407, 2.295, 20.948], [2.913, 5.012, 21.134], [4.868, 10.364, 17.436], [8.162, 6.133, 21.412], [3.723, 8.697, 17.558], [4.663, 4.697, 22.948], [7.965, 3.702, 18.649], [2.911, 8.791, 22.522], [1.236, 3.616, 19.128], [0.88, 10.316, 17.682], [1.157, 2.249, 22.905], [4.672, 6.498, 19.279], [10.01, 1.348, 17.303], [6.418, 9.229, 17.958], [6.413, 7.545, 20.934], [2.926, 6.165, 17.103], [3.278, 6.499, 13.792], [1.106, 1.592, 14.675], [8.226, 3.334, 15.839], [4.351, 4.011, 12.032], [4.665, 7.499, 22.886], [2.799, 0.77, 17.462], [9.855, 2.594, 18.851], [2.911, 10.267, 21.139], [10.071, 4.068, 17.315], [6.38, 1.353, 17.153], [4.662, 6.131, 21.413], [4.922, 10.228, 13.396], [6.611, 2.377, 14.665], [7.99, 0.008, 17.583], [7.794, 5.82, 13.484], [8.152, 1.198, 19.302], [6.42, 7.448, 18.851], [2.575, 3.086, 14.902], [4.707, 3.526, 18.497], [4.609, 5.894, 12.336], [9.803, 1.969, 15.461], [4.586, 3.627, 15.317], [1.524, 5.987, 11.953], [4.586, 10.194, 15.438], [10.37, 6.777, 16.886], [2.57, 3.522, 16.988], [0.72, 7.054, 14.323], [6.717, 9.614, 13.957], [2.822, 8.434, 15.298]]}, "structure_after_r2SCAN": {"cell_angstrom": [10.5, 10.5, 28.0], "elements": "O O Si O Si O Si O O O O Si O Si O O Si O O O O O O Si O O O O Si O O O Si Si Si O O Si O O Si O Si O O Si Si O O Si O Si Si O Si Si O O O O O O O O O O O Si O O Si Si Hf O O Hf O Hf Hf O O O O O O Hf O Hf O O O O O Hf Hf O Hf Hf O O Hf Hf O O Hf Hf Hf O O Hf O Hf O O O O O O Hf Hf O O O Hf O Hf O O O O O O O O O O O O Hf O O O Hf Hf La Mg Mg O Mg Mg O Mg Mg O O O O O O O La", "tags": "11100011000100101010111111001111011110100100110001010000101110011011010122222211221222221121222212211121121121211122221212121121112111112112112111111111111111111", "positions_angstrom": [[7.373, 3.05, 10.218], [3.335, 5.658, 9.795], [2.32, 6.601, 10.625], [10.055, 2.446, 8.839], [4.059, 4.326, 5.889], [10.076, 6.903, 7.68], [1.989, 5.855, 13.529], [9.188, 9.616, 12.568], [9.13, 8.247, 5.802], [6.52, 6.773, 7.644], [8.006, 0.011, 5.734], [4.328, 8.772, 10.344], [5.602, 4.932, 5.823], [1.937, 6.441, 5.581], [1.264, 7.316, 9.634], [5.473, 0.71, 6.471], [7.451, 6.441, 10.931], [7.048, 4.171, 7.876], [8.764, 5.64, 11.444], [9.766, 10.467, 7.587], [9.216, 0.443, 10.159], [5.306, 7.985, 9.372], [3.396, 9.773, 9.491], [3.053, 0.843, 9.346], [4.878, 3.594, 9.222], [9.189, 8.356, 14.832], [3.003, 5.303, 5.043], [2.064, 6.485, 7.206], [9.627, 0.453, 11.76], [8.787, 0.413, 15.07], [2.053, 3.556, 9.241], [6.612, 6.748, 12.305], [3.913, 1.186, 6.315], [10.191, 7.123, 15.144], [6.424, 4.019, 9.365], [5.22, 9.458, 11.455], [1.724, 4.598, 14.473], [9.46, 9.825, 6.097], [6.42, 5.466, 10.125], [7.665, 1.368, 7.928], [1.809, 9.397, 5.838], [7.838, 7.658, 9.892], [6.841, 5.403, 6.82], [6.835, 9.361, 7.847], [0.715, 0.546, 12.159], [0.853, 2.63, 9.805], [6.793, 7.977, 8.702], [0.389, 10.054, 5.313], [3.007, 0.001, 5.606], [4.191, 2.453, 11.837], [3.948, 2.685, 5.597], [3.448, 4.299, 8.935], [1.074, 7.456, 8.041], [0.328, 6.162, 5.276], [9.141, 1.09, 8.603], [9.542, 6.713, 6.154], [2.997, 10.182, 13.285], [3.537, 4.511, 7.37], [3.981, 1.607, 10.451], [7.639, 3.962, 13.135], [0.212, 3.231, 11.143], [3.166, 1.264, 7.761], [1.465, 8.93, 7.401], [2.829, 2.211, 12.737], [3.394, 7.701, 11.17], [2.218, 7.992, 5.076], [8.829, 1.683, 12.482], [8.547, 9.658, 14.073], [8.254, 5.712, 6.041], [1.532, 1.147, 9.778], [6.946, 0.243, 6.977], [1.898, 0.903, 13.199], [10.272, 8.746, 22.27], [3.269, 2.249, 20.701], [8.518, 4.653, 22.697], [8.521, 0.839, 21.182], [10.267, 2.251, 20.698], [5.02, 0.839, 21.185], [8.537, 4.887, 16.757], [9.816, 9.312, 17.828], [3.269, 7.497, 20.685], [1.52, 9.891, 22.702], [1.677, 8.729, 18.67], [8.524, 9.895, 22.702], [10.271, 4.97, 20.882], [6.771, 8.748, 22.274], [6.769, 10.224, 20.892], [1.522, 6.085, 21.165], [8.617, 6.522, 18.713], [1.524, 6.208, 18.958], [5.017, 9.894, 22.707], [1.438, 1.113, 19.12], [10.276, 7.497, 20.682], [3.271, 3.502, 22.283], [6.77, 3.506, 22.278], [8.518, 2.209, 22.654], [4.806, 4.703, 16.696], [10.269, 3.503, 22.28], [10.272, 10.224, 20.886], [1.32, 9.292, 15.78], [3.197, 2.258, 18.518], [1.599, 4.9, 17.33], [5.022, 2.207, 22.658], [6.623, 5.492, 16.602], [6.78, 2.346, 18.634], [1.521, 0.838, 21.18], [3.296, 7.381, 18.578], [9.145, 5.882, 14.945], [1.52, 7.449, 22.64], [10.35, 7.63, 18.567], [1.521, 4.647, 22.698], [8.73, 3.499, 11.56], [5.347, 1.604, 12.681], [5.034, 1.002, 19.034], [6.77, 4.97, 20.877], [8.523, 7.455, 22.636], [6.766, 2.25, 20.698], [3.272, 4.967, 20.884], [5.2, 10.32, 17.213], [8.521, 6.088, 21.163], [4.067, 8.658, 17.338], [5.022, 4.652, 22.698], [8.284, 3.664, 18.447], [3.27, 8.746, 22.272], [1.578, 3.583, 18.875], [1.214, 10.294, 17.452], [1.516, 2.204, 22.655], [5.028, 6.456, 19.023], [10.364, 1.336, 17.092], [6.766, 9.188, 17.682], [6.772, 7.5, 20.684], [3.266, 6.138, 16.855], [3.521, 6.413, 13.658], [1.363, 1.561, 14.58], [8.522, 3.268, 15.659], [4.5, 3.987, 11.875], [5.024, 7.454, 22.636], [3.133, 0.744, 17.229], [10.193, 2.571, 18.621], [3.27, 10.222, 20.889], [10.377, 4.059, 17.121], [6.688, 1.321, 16.905], [5.021, 6.086, 21.163], [5.144, 10.237, 13.213], [6.879, 2.278, 14.53], [8.344, -0.03, 17.276], [7.972, 5.811, 13.419], [8.492, 1.148, 19.048], [6.776, 7.429, 18.609], [2.86, 3.037, 14.764], [5.064, 3.486, 18.266], [4.818, 5.832, 12.211], [10.056, 1.936, 15.274], [4.891, 3.568, 15.111], [1.671, 5.855, 11.904], [4.835, 10.179, 15.232], [10.714, 6.762, 16.674], [2.923, 3.482, 16.788], [0.985, 7.062, 14.137], [6.955, 9.669, 13.796], [3.112, 8.39, 15.108]]}, "run_times": ["melt and quench of 2 cells with the learned potential PET-MAD, 64 runs (161 atoms): 1,964 to 5,217 s each on 4 vCPUs (AMD EPYC, Intel Xeon).", "r²SCAN relaxation, 127 runs (161 atoms): 102 to 968 s each on 16 vCPUs (AMD EPYC, Intel Xeon).", "HSE06 single point, 4 runs (161 atoms): 380 to 702 s each on 16 vCPUs (AMD EPYC, Intel Xeon)."]}